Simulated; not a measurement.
{"formula": "AuIn2Te4", "space_group": "P3m1", "property": "orbital make-up of the electronic states", "method": {"name": "r²SCAN+rVV10, with Löwdin's projections of the states", "program": "our DFT code", "known_error": "In our tests on 61 crystals, our DFT code and VASP agreed within 0.05 eV on a centre and 1 point on a share nine times in ten, but another choice of orbitals often changes a share by 10 to 60% of itself, and typically moves a centre by 0.1 eV, or by 0.3 for an early metal's d and 0.7 for a metal's p."}, "notes": ["Our DFT code projects the states on free atoms' orbitals, made orthogonal by Löwdin's method, and our own script averages over energy, so counts and shares are approximate.", "A shell's centre is the mean energy of the middle 80% of its filled states, over all its element's atoms, and its marks are the means around their 10% and 90% points. Its count includes its share of the bonds, so a formally empty shell has one too.", "Energies are from the Fermi level, and states are counted down to −12 eV, or −17 for In 5s, In 5p, Te 5s and Te 5p. A shell may have gaps between its marks, so its centre is a mean and needn't be a level. Weight in a distant band can pull a mark far out, and the centre too.", "Densities of states are of both spins, and are converged to about 5%, except beside narrow peaks and in dips. Those at the Fermi level are averaged over about 0.1 eV, so beside a steep edge they take in its tail.", "The rest of the states lies in shells that aren't named, such as most elements' outer s, or in no orbital, as between the atoms. Most metals' empty p shells aren't projected on, so their neighbours' counts and shares take in part of that weight.", "These states are calculated without spin–orbit coupling, which would split Au 5d, In 5p and Te 5p."], "structure": {"cell": {"a": 4.306, "c": 14.315}, "sites": [["Au", "1a", 0, 0, 0], ["In", "1b", "1/3", "2/3", 0.3859], ["In", "1c", "2/3", "1/3", 0.7001], ["Te", "1a", 0, 0, 0.2918], ["Te", "1a", 0, 0, 0.8079], ["Te", "1b", "1/3", "2/3", 0.069], ["Te", "1b", "1/3", "2/3", 0.5787]], "relaxed_in": "r²SCAN+rVV10", "starting_structure": "a calculated one from the Alexandria database"}, "values": {"filled_shells": {"Au 5d": {"electrons_per_atom": 9.6, "centre_eV": -4.22, "lower_mark_eV": -5.2, "upper_mark_eV": -2.2}, "In 5s": {"electrons_per_atom": 1.1, "centre_eV": -6.34, "lower_mark_eV": -11.3, "upper_mark_eV": -3.4}, "In 5p": {"electrons_per_atom": 1.8, "centre_eV": null, "lower_mark_eV": null, "upper_mark_eV": -1.9}, "Te 5s": {"electrons_per_atom": 1.8, "centre_eV": -11.32, "lower_mark_eV": -12.2, "upper_mark_eV": -7.0}, "Te 5p": {"electrons_per_atom": 4.3, "centre_eV": -2.8, "lower_mark_eV": -5.7, "upper_mark_eV": -0.7}}, "states_at_the_fermi_level_per_eV_per_atom": 0.27, "mean_states_per_eV_per_atom_in_ranges_from_the_fermi_level": {"−1.5 to 0 eV": 0.55, "−0.3 to 0 eV": 0.38, "0 to 0.3 eV": 0.2, "0 to 1.5 eV": 0.35}, "shares_at_the_fermi_level_percent": {"Te 5p": 72, "Au 5d": 18, "In 5p": 3, "In 5s": 2, "Te 5s": 2, "the rest": 4}, "states_at_the_fermi_level_per_eV_per_atom_of_its_element": {"Au 5d": 0.34, "In 5s": 0.016, "In 5p": 0.026, "Te 5s": 0.008, "Te 5p": 0.34}}, "ground_state": {"method": "r²SCAN+rVV10", "program": "our DFT code", "energy_above_hull_meV_per_atom": 105, "magnetic_order": "none"}, "notes_on_the_results": {"notes": ["Part of In 5p lies far down, among the s bands, which pull its lower mark down to −11.7 eV, and can pull its centre too, which comes out at −5.04 eV, so neither is given as a value.", "Within 1.5 eV of the Fermi level the density of states, per eV and atom and averaged over about 0.1 eV, is highest (0.77) at −1.15 eV. Within 1.5 eV of the Fermi level it is lowest (0.15) at +0.35 eV."]}, "run_times": {"this_property": ["Our DFT code, r²SCAN+rVV10 single point with density of states (7 atoms, 300 k-points, 1,620-point k-mesh for the density of states): 23 s on 16 vCPUs (AMD EPYC)."]}}